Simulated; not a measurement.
{"formula": "Rb2TaOCl5", "space_group": "I4mm", "property": "spin–orbit splittings at the band edges", "method": {"name": "r²SCAN with spin–orbit coupling", "program": "dft", "known_error": "In our tests on 11 semiconductors with no atom heavier than tellurium, r²SCAN's split-off energies were typically 5% under the measured ones (in Carrier and Wei, arXiv:cond-mat/0403409), while its gaps are usually too narrow, and its spin splittings have had only one test against measurement (Sakano et al., arXiv:1205.3005)."}, "notes": ["The bands, and so the gap, were made self-consistent with spin–orbit coupling, with no atom moved.", "Coordinates of k are in the reciprocal axes of the conventional cell.", "The remaining notes are on the crystal's structure and ground state.", "The gap of a halide in r²SCAN+rVV10 is typically 25 to 35% too narrow, by our tests."], "caution": "Some of these results are doubtful; see the notes after them.", "values": {"r²SCAN_gap_without_the_coupling_eV": 2.97, "r²SCAN_gap_with_the_coupling_eV": 2.94, "valence_top_at": "Γ", "conduction_bottom_at": "zone-boundary point k = (0, 0, 1)", "valence_spin_splitting_meV": 0, "valence_spin_splitting_coefficient_α_eV_Å": "under 0.05", "conduction_spin_splitting_meV": 0, "conduction_spin_splitting_coefficient_α_eV_Å": "under 0.05"}, "structure": {"cell": {"a": 6.842, "c": 10.134}, "sites": [["Rb", "4b", 0, 0.5, 0], ["Ta", "2a", 0, 0, 0.2287], ["O", "2a", 0, 0, 0.0568], ["Cl", "2a", 0, 0, 0.4873], ["Cl", "8c", 0.247, 0.247, 0.252]], "relaxed_in": "r²SCAN+rVV10", "starting_structure": "a calculated one from the Alexandria database"}, "ground_state": {"method": "r²SCAN+rVV10", "program": "dft", "energy_above_hull_meV_per_atom": 23, "magnetic_order": "none"}, "notes_on_the_results": {"notes": ["Without the coupling, the valence edge at Γ has three levels within 168 meV. With it, the second pair of levels there lies 44 meV lower than the first, and the third 216 meV lower. The closest fit to one threefold level has a split-off energy of 98 meV. That doesn't count as a value, since without the coupling another level lies only 143 meV beyond them, and may be among those pairs.", "Without the coupling, the conduction edge isn't a threefold level that lies clear of the other bands, so it gets no split-off energy.", "Spins at the valence edge: the band's two branches lie within 1 meV of each other. Near Γ they have no splitting that is linear in k, or one with a coefficient under 0.05 eV Å.", "Spins at the conduction edge: the band's two branches lie within 1 meV of each other. Near the zone-boundary point k = (0, 0, 1) they have no splitting that is linear in k, or one with a coefficient under 0.05 eV Å. The fit gives about 0.012, which is too small to be resolved here."]}, "run_times": {"this_property": ["r²SCAN single point, 2 runs (9 atoms): 12 s (200 k-points) and 14 s (75 k-points) on 4 vCPUs (Intel Xeon).", "r²SCAN single point with band energies, 2 runs (9 atoms, 75 k-points): 13 s (bands at 34 k-points) and 14 s (bands at 6 k-points) on 4 vCPUs (Intel Xeon).", "r²SCAN+SOC single point with band energies (9 atoms, 75 k-points, with a search for the band edges over many further k-points): 38 s on 16 vCPUs (Intel Xeon).", "Together these used 14 vCPU-minutes."]}}